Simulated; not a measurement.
{"formula": "MnSnO3", "space_group": "R-3", "property": "Raman spectrum", "method": {"name": "harmonic modes at Γ, from force constants by displacements in r²SCAN+U", "program": "The DFT code, with our own scripts for the modes and their symmetries", "known_error": "In our tests on 11 magnets with a gap, ten of them with a U, half of 62 measured Raman lines were met within 1.2%, and nine in ten within 3.8%."}, "notes": ["Only a few kinds of bond are examined in naming a mode's motion, so it may also stretch others.", "Scattering by magnons is left out.", "The values leave out spin–orbit coupling.", "The remaining notes are on the crystal's structure and ground state.", "In our tests on oxides of divalent Mn or Ni, the gap in r²SCAN with a U was mostly too narrow, by up to 1.8 eV.", "r²SCAN+U can choose the wrong magnetic order, or give one to a crystal that really has none."], "structure": {"cell": {"a": 5.371, "c": 14.531}, "sites": [["Mn", "6c", 0, 0, 0.1376], ["Sn", "6c", 0, 0, 0.3486], ["O", "18f", 0.0172, 0.3089, 0.254]], "relaxed_in": "r²SCAN+U (U = 1.7 eV on Mn)", "starting_structure": "a measured one from the Crystallography Open Database"}, "values": {"lines_allowed_by_symmetry": 10, "strongest_line_cm-1": null, "strongest_line_percent_of_area": null, "strongest_line_efficiency_1e-9_per_cm_per_sr": null, "total_efficiency_1e-9_per_cm_per_sr": null, "lines": [{"frequency_cm-1": 139, "symmetry": "Ag", "kinetic_energy_and_motion": "Sn 58%, Mn 39%"}, {"frequency_cm-1": 185, "symmetry": "Eg", "kinetic_energy_and_motion": "Mn 84%"}, {"frequency_cm-1": 186, "symmetry": "Ag", "kinetic_energy_and_motion": "Mn 60%, Sn 38%"}, {"frequency_cm-1": 236, "symmetry": "Eg", "kinetic_energy_and_motion": "O 60%, Sn 40%"}, {"frequency_cm-1": 284, "symmetry": "Eg", "kinetic_energy_and_motion": "Sn 48%, O 38%"}, {"frequency_cm-1": 354, "symmetry": "Ag", "kinetic_energy_and_motion": "O 100%; stretches Mn–O"}, {"frequency_cm-1": 418, "symmetry": "Eg", "kinetic_energy_and_motion": "O 98%; stretches Sn–O"}, {"frequency_cm-1": 534, "symmetry": "Ag", "kinetic_energy_and_motion": "O 97%; stretches Sn–O"}, {"frequency_cm-1": 598, "symmetry": "Eg", "kinetic_energy_and_motion": "O 96%; stretches Sn–O and Mn–O"}, {"frequency_cm-1": 616, "symmetry": "Ag", "kinetic_energy_and_motion": "O 100%; stretches Sn–O and Mn–O"}], "optical_modes_by_where_symmetry_allows_them": {"Raman": "5Ag + 5Eg", "infrared": "4Au + 4Eu"}}, "ground_state": {"method": "r²SCAN+U", "program": "dft", "energy_above_hull_meV_per_atom": 1, "magnetic_order": "antiferromagnetic"}, "notes_on_the_results": {"notes": ["The lines' areas aren't calculated. The DFT code gives a magnet's only in a GGA, and in PBEsol without a U this one has no gap, or almost none.", "A separate calculation of its harmonic spectrum, by frozen waves, found no imaginary mode at its own wavevectors."]}, "run_times": {"this_property": ["r²SCAN+U finite-difference Γ-point phonons with their ground state (10 atoms, 5×5×5 k-mesh, spin-polarised): 2.2 min on 16 vCPUs (AMD EPYC).", "PBEsol single point (10 atoms, 98 k-points, spin-polarised): 9 s on 4 vCPUs (AMD EPYC).", "Together these used 36 vCPU-minutes."]}}